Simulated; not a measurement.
{"formula": "YSc2HfP4", "space_group": "P2/m", "property": "optical response and colour of a metal", "method": {"name": "r²SCAN", "program": "dft", "known_error": "In our tests on 21 metals, its reflectance near 633 nm missed the measured one by 4 percentage points in the median, but by 19 to 28 in copper, TiN and AuAl₂, and in an earlier test by 38 in VN."}, "notes": ["The spectrum is that of independent particles, without local fields or spin–orbit coupling. The free electrons' damping isn't calculated, but taken as 0.1 eV. The transitions between bands are smeared by 0.1 eV, and their lifetimes, which would smooth peaks and dips, are left out.", "A reflectance is a flat surface's at normal incidence, and the colour is that of its mirror reflection in daylight. They and ε are means over polarisations. The film is free-standing and has that mean ε, and the sunlight is AM1.5G. The sphere is far smaller than the wavelength, and a value for a range is a mean over photon energy.", "The lowest plasmon is taken as the first energy at which ε₁ rises through zero with an ε₂ under 2, or under 5 if that zero is sharp. The strongest peak of energy loss can lie far higher. Over 8 eV ε₁ often grazes zero, so the plasmon can be many eV wide, and another zero could have counted. Its energy hasn't been tested against measurement."], "structure": {"cell": {"a": 6.567, "b": 3.801, "c": 6.601, "beta": 109.36}, "sites": [["Y", "1a", 0, 0, 0], ["Sc", "1e", 0.5, 0.5, 0], ["Sc", "1g", 0.5, 0, 0.5], ["Hf", "1f", 0, 0.5, 0.5], ["P", "2m", 0.2517, 0, 0.7411], ["P", "2n", 0.2585, 0.5, 0.2628]], "relaxed_in": "r²SCAN", "starting_structure": "a calculated one from the Alexandria database"}, "values": {"unscreened_plasma_energy_of_free_electrons_eV": 4.25, "polarisation_of_plasmon_and_onset": "none, as they are those of the mean ε", "lowest_plasmon_eV": 17.86, "interband_onset_eV": null, "reflectance_percent": {"450 nm": 40, "550 nm": 39, "633 nm": 35, "650 nm": 35}, "permittivity_at_633_nm": {"ε1": 8.8, "ε2": 9.0}, "interband_ε2": {"0.5 eV": 2.2, "0.75 eV": 2.8, "1 eV": 4.6, "1.25 eV": 7.5, "1.5 eV": 8.0, "2 eV": 8.9, "3 eV": 12, "5 eV": 9.1}, "colour_CIELAB": {"L*": 68, "a*": -3, "b*": -2, "C*": 4}, "sunlight_absorbed_by_an_opaque_piece_percent": 59, "daylight_through_a_10_nm_film_percent": 36, "width_of_hyperbolic_range_eV": 0.0, "absorption_of_a_small_sphere_in_water_um2_per_um3": {"400 to 700 nm": 12, "700 to 1350 nm": 9.3}, "mean_interband_ε2_from_800_to_2500_nm": 5.2}, "ground_state": {"method": "r²SCAN", "program": "dft", "energy_above_hull_meV_per_atom": 26, "magnetic_order": "none"}, "notes_on_the_results": {"notes": ["The mean ε₁ first rises through zero at 1.02 eV, but with an ε₂ of 6.5 that is too damped to count as a plasmon. The lowest zero that is sharp, or has little loss, is the plasmon at 17.86 eV.", "Up to 8 eV, the mean ε₂ of the transitions between bands has a local peak of 12 at 2.8 eV. It is already over 1 at 0.3 eV, the lowest energy that is looked at, so no onset is given. A clear window, in which it stays under 1 just above the plasmon, is looked for only where the plasmon lies under 5 eV.", "Between 0.5 and 5 eV, a small sphere of it in water absorbs with its most prominent peak at 0.94 eV, where its cross-section for each volume is 16 μm² per μm³ and ε is −2.6 + 5.6i for the polarisation that absorbs most. By 5 eV that cross-section has risen further, to 48. The sphere's plasmon needs ε₁ near −3.5 and a small ε₂.", "From 6.01 eV to 6.42 eV, ε₁ is negative for one polarisation and positive for another, and that is the widest of several such stretches. But to count as hyperbolic it has to be larger in size than ε₂ in both, and no such range is 0.05 eV wide. Within that stretch it comes nearest at 6.07 eV, where ε is −0.24 + 8.2i at 9° from c and 0.18 + 7.6i nearly perpendicular to the bc plane."]}, "run_times": {"this_property": ["r²SCAN single point with independent-particle optics (8 atoms, 384 k-points, 192-point k-mesh for the optics, 107 bands, k·p interpolation between the k-points): 1.7 min on 4 vCPUs (Intel Xeon)."]}}